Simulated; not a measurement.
{"formula": "Sr2Au4In5", "space_group": "Immm", "property": "relaxed structure and formation energy", "method": {"name": "r²SCAN", "program": "dft", "known_error": "On alloys and other crystals with few anions or none in our tests, it missed measured formation enthalpies by 0.05 eV per atom and volumes by 1.5% on average. Its competing phases and elements may have used any of our builds. Put on one zero, their energies agreed within 0.13 meV per atom in nine of ten, but about one magnetic run in fifty ended in another state."}, "notes": ["The values with spin–orbit coupling rest on a further run, with no atom moved. All the others leave it out.", "The hull is built from a list of measured and predicted phases of these elements, in the same method. Most of those were relaxed by a learned potential and then loosely by DFT, which in a few left the potential's cell as it was.", "In our tests the cohesive energies of 22 transition metals missed by 0.4 eV per atom on average, and a compound carries its elements' errors in proportion.", "The states at the Fermi level are averaged over about 0.1 eV.", "A label such as In1 counts that element's sites, in the structure's order.", "The formation energy is relative to fcc Sr (ferromagnetic in r²SCAN, unlike the real metal; the moments lower that metal by about 8 meV per Sr atom), fcc Au and tetragonal In.", "Our list of phases has no other structure of this formula, so none was compared."], "values": {"formation_energy_eV_per_atom": -0.494, "energy_above_hull_meV_per_atom": 108, "cohesive_energy_eV_per_atom": 3.16, "band_gap_eV": 0.0, "states_at_fermi_level_per_eV_per_atom": 0.36, "unenhanced_sommerfeld_coefficient_mJ_per_K2_per_mol_of_atoms": 0.85, "density_g_per_cm3": 9.56, "volume_Å3_per_atom": 24.27, "magnetic_order": "none", "formation_energy_with_spin_orbit_eV_per_atom": -0.495, "band_gap_with_spin_orbit_eV": 0.0, "states_at_fermi_level_with_spin_orbit_per_eV_per_atom": 0.36, "dimensions_of_bonding": 3, "is_polar": false, "nearest_neighbours_Å": {"Au–In": 2.79, "Sr–Au": 3.14}, "neighbours": {"Sr": "6 Au (2 at 3.14 and 4 at 3.42 Å) and 10 In (4 at 3.51, 2 at 3.68 and 4 at 3.89 Å)", "Au": "5 In (1 at 2.79, 2 at 2.83 and 2 at 3.13 Å), 3 Au (1 at 3.02 and 2 at 3.45 Å) and 3 Sr (1 at 3.14 and 2 at 3.42 Å)", "In1": "4 Au at 2.79 Å, 4 In at 3.29 Å and 4 Sr at 3.68 Å [icosahedron]", "In2": "4 Au (2 at 2.83 and 2 at 3.13 Å), 4 In at 3.04 to 3.44 Å and 4 Sr (2 at 3.51 and 2 at 3.89 Å)"}, "lowest_mixture_of_other_formulas": [{"formula": "Sr4Au9In13", "space_group": "P-6m2", "share_of_atoms": 0.473, "formation_energy_eV_per_atom": -0.555, "structure_is_from": "the Materials Project"}, {"formula": "SrAu2In2", "space_group": "Pnma", "share_of_atoms": 0.364, "formation_energy_eV_per_atom": -0.641, "structure_is_from": "the Materials Project"}, {"formula": "Sr2Au3In4", "space_group": "P-62m", "share_of_atoms": 0.164, "formation_energy_eV_per_atom": -0.649, "structure_is_from": "the Materials Project"}], "energy_above_that_mixture_meV_per_atom": 108}, "structure": {"cell": {"a": 6.101, "b": 9.278, "c": 9.431}, "sites": [["Sr", "4i", 0, 0, 0.2183], ["Au", "8l", 0, 0.3372, 0.2518], ["In", "2b", 0, 0.5, 0.5], ["In", "8n", 0.2508, 0.3148, 0]], "relaxed_in": "r²SCAN", "before_relaxation": {"source": "a calculated one from the Alexandria database", "space_group": "Immm", "cell": {"a": 6.139, "b": 9.301, "c": 9.601}, "sites": [["Sr", "4i", 0, 0, 0.2162], ["Au", "8l", 0, 0.3362, 0.2531], ["In", "2b", 0, 0.5, 0.5], ["In", "8n", 0.2502, 0.3195, 0]]}}, "notes_on_the_results": {"notes": ["DFT reaches this structure both by itself and after a learned potential has taken the relaxation's first steps. No distortion of lower symmetry was looked for, except any that an order of spins or orbitals brings, so the crystal may be unstable against one.", "No lower state came from starting with parallel spins."]}, "run_times": {"relaxation_and_ground_state": ["The learned potential PET-MAD, first guess at the structure, which DFT may not use (11 atoms): 14 s on 4 vCPUs (AMD EPYC).", "r²SCAN single point, 8 runs (11 atoms): from 24 s (32 k-points, spin-polarised) to 51 s (144 k-points, spin-polarised, light settings) on 4 vCPUs (Intel Xeon), summing to 4.6 min.", "r²SCAN single point, 2 runs (11 atoms, 360 k-points): 12 to 16 s each on 16 vCPUs (Intel Xeon).", "r²SCAN relaxation, 4 runs (11 atoms): from 11 s (144 k-points, 5 steps) to 26 s (360 k-points, 8 steps) on 16 vCPUs (Intel Xeon), summing to 67 s.", "r²SCAN relaxation (11 atoms, 48 k-points, 4 steps): 15 s on 4 vCPUs (Intel Xeon).", "r²SCAN single point with band energies (11 atoms, 180 k-points, bands at 136 k-points): 16 s on 16 vCPUs (Intel Xeon).", "r²SCAN single point with density of states (11 atoms, 75 k-points, 600-point k-mesh for the density of states): 16 s on 16 vCPUs (Intel Xeon).", "r²SCAN+SOC single point with density of states (11 atoms, 75 k-points, 600-point k-mesh for the density of states): 29 s on 16 vCPUs (AMD EPYC).", "Together these used 62 vCPU-minutes."]}}